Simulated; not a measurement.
{"formula": "Ti2ICl5", "space_group": "Amm2", "property": "magnetic ordering temperature, exchange couplings and magnons", "method": {"name": "r²SCAN+U+rVV10 (U = 1.4 eV on Ti) fit to collinear orders' energies, with a classical Monte Carlo", "program": "The DFT code and UppASD 6.0.2", "known_error": "On oxides and fluorides with a U it was mostly too low, and came within a quarter of the measured ordering temperature for 7 of 9 in our first test but only 1 of 11 in a second, where it gave 0.1 to 2 times the measured one, and it was far too high for a ferromagnetic iodide."}, "notes": ["These values belong to the calculated collinear order, which may well not be the real one, and another order would have others.", "The couplings are from the energies of collinear orders, with the relaxed crystal held. 16 runs were made, in cells of up to 16 atoms. The k-meshes have 24 to 48 points.", "The Curie–Weiss temperature is much rougher than an ordering temperature, and can have the wrong sign where couplings compete.", "A coupling's neighbours are the number of such pairs that an atom of its first site has, on average.", "With the same couplings, quantum spins S would have mean-field and Curie–Weiss temperatures (S + 1)/S times as large as these classical ones.", "With a U the couplings and magnons may still be too strong. Classical spins order too low, which can hide that in the temperature.", "The values leave out spin–orbit coupling.", "The remaining notes are on the crystal's structure and ground state.", "In our tests on five chlorides and bromides, the gap in r²SCAN with a U was up to 1.5 eV too narrow.", "r²SCAN+U+rVV10 can choose the wrong magnetic order, or give one to a crystal that really has none.", "A U can give moments to a compound with one d electron that really has none, as it does the metal SrVO₃, and VO₂, whose ions really pair."], "caution": "Some of these results are doubtful; see the notes after them.", "structure": {"cell": {"a": 5.992, "b": 10.866, "c": 6.699}, "sites": [["Ti", "4c", 0.2529, 0, 0], ["I", "2a", 0, 0, 0.3481], ["Cl", "2b", 0.5, 0, 0.7091], ["Cl", "4d", 0, 0.1523, 0.8601], ["Cl", "4e", 0.5, 0.1564, 0.1342]], "relaxed_in": "r²SCAN+U+rVV10 (U = 1.4 eV on Ti)", "starting_structure": "a calculated one from the Open Quantum Materials Database"}, "values": {"neel_temperature_K": null, "mean_field_temperature_K": 559, "curie_weiss_temperature_K": -475, "model_keeps_the_order": true, "magnon_bandwidth_meV": 310, "fastest_magnon_speed_km_per_s": 140, "mean_spins_with_what_they_induce_μB": {"Ti": 1.0}, "chief_couplings": [{"pair": "Ti–Ti", "distance_Å": 2.96, "neighbours": 1, "spins": "opposed", "J_meV": -63.0}, {"pair": "Ti–Ti", "distance_Å": 3.03, "neighbours": 1, "spins": "opposed", "J_meV": -70.7}, {"pair": "Ti–Ti", "distance_Å": 5.99, "neighbours": 2, "spins": "parallel", "J_meV": 5.4}]}, "ground_state": {"method": "r²SCAN+U+rVV10", "program": "dft", "energy_above_hull_meV_per_atom": 39, "magnetic_order": "antiferromagnetic"}, "notes_on_the_results": {"notes": ["They are fitted to E = −Σ J e·e over pairs of unit vectors, so a positive J favours parallel spins. There are 7 couplings, out to 7.1 Å, which take in those of longer bonds. Of the couplings, 4 are too small to tell from none, and taken as none. The fit misses the energies by 0.05 meV per spin, where those energies span 130 meV per spin.", "All of one atom's couplings add up to: Ti +144 meV. In such a sum each counts as positive where it favours this order. In the model, parallel spins lie 134 meV per spin above this order, with the structure held.", "In the model this order is stable against every small turn, so no spiral, canting or other order lies lower.", "In a classical Monte Carlo (UppASD) it orders at 19 K, against 559 K in mean field. Its couplings of over a twentieth of the strongest join the spins only into chains. The Monte Carlo's figure then rests on what little holds the order together, and on the shape of the sample that was simulated, so it isn't given as a value. Whether and where the real crystal orders would also depend on quantum fluctuations and on the anisotropy, which is left out.", "The magnons are from linear spin-wave theory without anisotropy. The long waves' speed in the slowest direction couldn't be settled."]}, "run_times": {"this_property": ["r²SCAN+U+rVV10 single point, 11 runs (spin-polarised): from 33 s (8 atoms, 48 k-points) to 68 s (16 atoms, 24 k-points) on 4 vCPUs (Intel Xeon), summing to 9.7 min.", "r²SCAN+U+rVV10 single point, 5 runs (16 atoms, 24 k-points, spin-polarised): 19 to 34 s each on 16 vCPUs (Intel Xeon), summing to 2.3 min.", "UppASD, classical Heisenberg Monte Carlo temperature scan with the model's ground state and spin waves (2 spins and 4 couplings per cell, supercells of some thousands of spins): 34 s on 16 vCPUs (AMD EPYC).", "Together these used 85 vCPU-minutes."]}}